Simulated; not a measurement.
{"formula": "CuNiF4", "space_group": "P2_1/c", "property": "band gap", "method": {"name": "HSE06, without phonons or spin–orbit coupling", "program": "dft", "known_error": "In our tests on 44 magnetic insulators of 3d metals, HSE06 missed the measured gap, mostly an edge of absorption, by 0.7 eV on average, and was usually too wide."}, "notes": ["Excitations within a partly filled d shell can absorb light far below this gap.", "Coordinates of k are in the reciprocal axes of the conventional cell.", "The remaining notes are on the crystal's structure and ground state.", "r²SCAN+U can choose the wrong magnetic order, or give one to a crystal that really has none."], "values": {"band_gap_eV": 4.45, "gap_type": "indirect", "valence_top_at": "Γ", "conduction_bottom_at": "zone-boundary point k = (0.5, 0.5, −0.5)", "least_direct_gap_eV": 4.49, "least_direct_gap_at": "zone-boundary point k = (0.5, 0.5, −0.5)", "sizes_of_the_largest_moments_within_atomic_spheres_μB": {"Ni": 1.75, "Cu": 0.82}}, "structure": {"cell": {"a": 5.467, "b": 4.605, "c": 5.699, "beta": 110.53}, "sites": [["Cu", "2a", 0, 0, 0], ["Ni", "2d", 0.5, 0, 0.5], ["F", "4e", 0.1611, 0.2068, 0.3795], ["F", "4e", 0.3448, 0.696, 0.6621]], "relaxed_in": "r²SCAN+U (U = 2.4 eV on Ni)", "starting_structure": "a guess, made by putting other elements into another crystal's structure, and relaxing or resizing it with learned potentials"}, "ground_state": {"method": "r²SCAN+U", "program": "dft", "energy_above_hull_meV_per_atom": 6, "band_gap_eV": 1.37, "magnetic_order": "antiferromagnetic"}, "run_times": {"this_property": ["HSE06 single point with band energies (12 atoms, 75 k-points, bands at 7 k-points, spin-polarised): 44 s on 16 vCPUs (AMD EPYC)."]}}